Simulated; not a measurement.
{"subject": "A step of wet etching: the In–O bond of InF₂(H₂O)–OIn(OH)₂(H₂O), attacked in water by HF₂⁻, with 3 further water molecules", "context": "The cluster is a free molecule that stands for one site of In₂O₃, with no lattice to hold it. A metal starts with at most four neighbours here, fewer than it has in many solids, and so may react far more easily than its film. Its levels include its uptake of water, which is taken to be fast, so they aren't like for like with a nonmetal's. It can take up only the case's own few waters, which it shares with any second metal, so it may still have too few. The etchant is met in buffered and dilute HF. Clusters and etchants are crossed systematically, so this needn't be a workable etch, and one step's rate isn't a film's etch rate.", "cluster_smiles": "[OH][In]([OH])(<-[OH2])[O:2][In:1](<-[OH2])([F])[F]", "etchant_smiles": "[F-:3].F", "numbered_atoms": "1 is the centre, 2 leaves it, and 3 or an atom like it attacks. Protons on N, O, S and halogens are free to move, so the names are of the starting forms.", "total_charge": -1, "method": {"search": "A learned potential (OrbMol-v2), with a correction for the solvent that we fitted to DFT, searched at random for the complexes, intermediates and saddles, with protons passing directly or by way of the other molecules. It kept only paths on which the named etchant breaks the named bond, though a water may bind the centre too, and which leave the cluster's other bonds whole. So an attack by another of the molecules, on another bond or on a capping group may be faster. It also left out structures with a further bridge to a metal, which can be much lower. Most of that search ran on a quicker network that we taught to copy the potential, which then refined the lowest. A second search tried more of the waters on each metal, and other ways of sharing them and their protons, at the minima and saddles of the likelier paths, and a third did so again at those that then seemed to decide the barrier. DFT converged those that seemed clearly lower, and ωB97M-V chose among them. B3LYP-D4 binds each of a metal's ligands about 10 kJ/mol more weakly than ωB97M-V. That, and its liking for H₃O⁺, were then allowed for in choosing those forms, the paths and the side wells. All structures are closed shells, so no path by way of radicals, or of the solid's own electrons and holes, was searched.", "structures_and_vibrations": "B3LYP-D4 in PySCF, in a C-PCM continuum of water with SMD's radii (but at least 2 Å for metals), then converged the lowest candidates, followed each saddle downhill to both its ends by relaxations in short steps, and gave the vibrations, by differences of its forces. Its basis is def2-SVP on H to F, and def2-TZVP on heavier atoms without the main groups' f functions, with diffuse functions on N, chalcogens and halogens. Every structure, vibration and energy here is from DFT or beyond. ", "energies": "Final energies are single points by PySCF, in the def2-TZVPD basis with density fitting, in SMD's continuum of water at 25 °C, with SMD18's radii for Br and I and at least 2 Å for each metal. Elements past Kr have def2's scalar-relativistic core potentials, and there is no other relativity, no spin–orbit coupling and no counterpoise correction. The second continuum is C-PCM, with 1.2 times the van der Waals radii (1.32 Å for H, and at least 2.4 Å for metals) and no surface tensions. The values in a vacuum are on the same structures. There most ions with two or more negative charges don't bind their last electrons, which only the basis holds in. CCSD(T) is a composite estimate of its basis limit in a vacuum, with ωB97M-V's solvation energy added: Hartree–Fock in quadruple zeta, MP2's correlation extrapolated from triple and quadruple zeta (both by PySCF), and Psi4's DLPNO-CCSD(T) less its local MP2 in triple zeta, with its normal cut-offs, but for a tight one on pairs and looser ones on triples. The bases are jun-cc-pV(n+d)Z for H, B to F and Al to Cl, cc-pwCVnZ for the d block, and aug-cc-pwCVnZ less its highest diffuse shell for the heavier p block, with core potentials from Cu on. The d block's outer cores and the heavier p block's d shells are correlated, and other cores are frozen. On 14 small reactions of ours, the local approximation was 0.014 eV (0.6% of their mean size) from canonical CCSD(T) on average, and at most 0.04 eV (3%), and bound every complex a little too weakly.", "charges_and_bond_orders": "Charges, Wiberg's bond orders (both in intrinsic atomic orbitals) and frontier levels are ωB97M-V's in SMD. Atoms are numbered by their lines in that point's own structure, and angles are in degrees.", "free_energies": "A free energy adds to each method's energy the zero-point and thermal terms of a rigid rotor and harmonic oscillator, with Grimme's free-rotor entropy for soft modes, at 1 mol/L. Each state is the lowest arrangement that was found for it, with no symmetry number or entropy of conformers, so values are for one bond. Changes of conformer and of hydrogen bonds, the moves of protons away from an intermediate's centre or within the reactants' and products' complexes, and a metal's uptake of water are all taken to be fast.", "barriers_and_rates": "The barrier is the largest rise in free energy along the path, from the separate reactants, their complex, or any intermediate that is reached before that rise's top. B3LYP-D4, with estimated thermal terms, judges which minima off the path are so reached. But where such a minimum seemed deep enough to raise the barrier, and its way in lay within about 30 kJ/mol of that top, ωB97M-V at 25 °C settles it for all methods. Every method's barrier is along the path that is lowest by ωB97M-V, which needn't be its own lowest. Rates are Eyring's, with no tunnelling or recrossing. The continuum is that of pure water at 25 °C at every temperature, which is a rough stand-in for a hot or concentrated bath, and its own entropy is counted in the energy. Bringing molecules together costs a gas's entropy here, so a barrier from the separate reactants probably grows too fast with temperature, by roughly 15 kJ/mol in 100 K, and these rates give no reliable activation energy."}, "known_errors": "These calculations missed their check against measurements, in every method. On 31 measured rates of molecules in water, ωB97M-V's barriers are 13 kJ/mol (17%) off on average, which is over a hundredfold in rate. It orders 49 of 53 clearly different pairs of molecules' rates rightly, but its differences are about as far off as the measured ones are large. Against 19 etch rates of Si, Ge and their compounds, each taken as one site's barrier, it's 27 kJ/mol (30%) off, and orders only 16 of 21 clear pairs rightly, so it doesn't predict selectivities. Its 22 activation energies are 30 kJ/mol (51%) too low on average. No molecule tested an oxidation, fluoride's attack on Si, or any bond of Si or Ge but Si–O, and nothing tested HfO₂, ZrO₂, a low-k film or any III–V compound but AlN. For metals, ωB97M-V's barriers are 15 kJ/mol (29%) too low on average for eight exchanges on dissolved Al and Ga. Against nine etch rates of metals' oxides they are 44 (54%) too low, and order only 8 of 14 clear pairs rightly. In our own tests, three new searches in place of the one, with an earlier and less thorough way of following them up, moved 102 barriers by 4 kJ/mol (6%) on average, 13 of them by over 10, and by at most 26. Converging and vibrating the structures again in a triple-zeta basis on every atom moved 21 smaller cases' barriers by 1.2 kJ/mol (1.4%) on average, and by at most 4. The forces leave out the grid's response. Adding it, on a finer grid, moved 34 structures' free energies by 0.3 kJ/mol on average (0.4% of a typical barrier), and by at most 3.", "separate_reactants": {"about": "The zero of every level is the cluster alone at 1 mol/L, and the etchant together with its waters at 1 mol/L, each in the continuum. The cluster's form has OH(In) and OH(In)(In) in place of the named form's O(In)(In) and OH₂(In), since none was found that is clearly lower by ωB97M-V. Its metal has taken up no more water there, so the other levels include any that it then binds. The etchant's waters are arranged as in a further search, for forms with fewer hydrogen bonds, whose softer vibrations lower the free energy. ", "cluster": {"centre": "In6", "centre's_charge": 1.76, "centre's_neighbours": [{"atoms": "In6–O5", "group": "OH(In), which leaves", "length_ang": 2.104, "bond_order": 0.42, "charge": -0.9, "hydrogen_bonds_accepted": 0}, {"atoms": "In6–O7", "group": "OH", "length_ang": 2.055, "bond_order": 0.54, "charge": -0.9, "hydrogen_bonds_accepted": 1, "angle_from_the_leaving_atom": 103}, {"atoms": "In6–F8", "group": "F", "length_ang": 2.02, "bond_order": 0.5, "charge": -0.69, "hydrogen_bonds_accepted": 0, "angle_from_the_leaving_atom": 108}, {"atoms": "In6–F9", "group": "F", "length_ang": 2.02, "bond_order": 0.49, "charge": -0.69, "hydrogen_bonds_accepted": 0, "angle_from_the_leaving_atom": 108}], "highest_filled_eV": -10.895, "lowest_empty_eV": -0.275, "imaginary_modes_counted_as_real_per_cm": ["20i"]}, "etchant_with_its_waters": {"molecules": "HF₂⁻ + 3 H₂O", "highest_filled_eV": -11.33, "imaginary_modes_counted_as_real_per_cm": ["52i"]}}, "mechanism": "binding first: the metal takes a new group, beside its waters or in place of one, and the bond breaks afterwards", "lowest_path_found": [{"point": "the reactants' complex", "molecules": "In₂H₁₃O₈F₂⁺ + 2 F⁻", "free_energy_at_25_C_kJ_per_mol": {"ωB97M-V": -72.7, "PBE0-D3(BJ)": -60.4, "r²SCAN-D4": -92.7, "LC-ωPBE-D3(BJ)": -61.2, "ωB97M-V in C-PCM": -108.3}, "energy_without_thermal_terms_by_ωB97M-V_kJ_per_mol": -176.7, "centre": "In6", "centre's_charge": 1.63, "centre's_neighbours": [{"atoms": "In6–O5", "group": "OH(In), which leaves", "length_ang": 2.169, "bond_order": 0.36, "charge": -0.9, "hydrogen_bonds_accepted": 0}, {"atoms": "In6–O7", "group": "OH₂", "length_ang": 2.274, "bond_order": 0.28, "charge": -0.75, "hydrogen_bonds_accepted": 0, "angle_from_the_leaving_atom": 88}, {"atoms": "In6–F8", "group": "F", "length_ang": 2.074, "bond_order": 0.43, "charge": -0.73, "hydrogen_bonds_accepted": 0, "angle_from_the_leaving_atom": 89}, {"atoms": "In6–F9", "group": "F", "length_ang": 2.071, "bond_order": 0.43, "charge": -0.73, "hydrogen_bonds_accepted": 0, "angle_from_the_leaving_atom": 177}, {"atoms": "In6–O13", "group": "OH₂", "length_ang": 2.23, "bond_order": 0.31, "charge": -0.76, "hydrogen_bonds_accepted": 0, "angle_from_the_leaving_atom": 92}, {"atoms": "In6–O14", "group": "OH₂", "length_ang": 2.233, "bond_order": 0.31, "charge": -0.77, "hydrogen_bonds_accepted": 0, "angle_from_the_leaving_atom": 91}]}, {"point": "saddle 1", "what": "Between the two ends of its descents, In6–F11 forms.", "unstable_mode_per_cm": "105i", "that_mode_mostly_changes": ["In6–F11"], "free_energy_at_25_C_kJ_per_mol": {"ωB97M-V": -41.8, "PBE0-D3(BJ)": -21.0, "r²SCAN-D4": -61.3, "LC-ωPBE-D3(BJ)": -23.3, "ωB97M-V in C-PCM": -78.5}, "energy_without_thermal_terms_by_ωB97M-V_kJ_per_mol": -147.1, "centre": "In6", "centre's_charge": 1.61, "centre's_neighbours": [{"atoms": "In6–O5", "group": "OH(In), which leaves", "length_ang": 2.15, "bond_order": 0.38, "charge": -0.9, "hydrogen_bonds_accepted": 0}, {"atoms": "In6–O7", "group": "OH₂", "length_ang": 2.3, "bond_order": 0.27, "charge": -0.76, "hydrogen_bonds_accepted": 0, "angle_from_the_leaving_atom": 94}, {"atoms": "In6–F8", "group": "F", "length_ang": 2.057, "bond_order": 0.45, "charge": -0.72, "hydrogen_bonds_accepted": 0, "angle_from_the_leaving_atom": 169}, {"atoms": "In6–F9", "group": "F", "length_ang": 2.102, "bond_order": 0.39, "charge": -0.74, "hydrogen_bonds_accepted": 0, "angle_from_the_leaving_atom": 91}, {"atoms": "In6–F11", "group": "F", "length_ang": 2.541, "bond_order": 0.16, "charge": -0.68, "hydrogen_bonds_accepted": 2, "angle_from_the_leaving_atom": 81}, {"atoms": "In6–O13", "group": "OH₂", "length_ang": 2.373, "bond_order": 0.22, "charge": -0.75, "hydrogen_bonds_accepted": 0, "angle_from_the_leaving_atom": 87}, {"atoms": "In6–O14", "group": "OH₂", "length_ang": 2.269, "bond_order": 0.28, "charge": -0.76, "hydrogen_bonds_accepted": 0, "angle_from_the_leaving_atom": 95}]}, {"point": "intermediate 1", "what": "an intermediate with the bond whole, and a new group other than water on the metal", "molecules": "In₂H₁₁O₇F₃ + F⁻ + H₂O", "free_energy_at_25_C_kJ_per_mol": {"ωB97M-V": -88.2, "PBE0-D3(BJ)": -70.7, "r²SCAN-D4": -105.0, "LC-ωPBE-D3(BJ)": -72.0, "ωB97M-V in C-PCM": -123.9}, "energy_without_thermal_terms_by_ωB97M-V_kJ_per_mol": -195.1, "centre": "In6", "centre's_charge": 1.62, "centre's_neighbours": [{"atoms": "In6–O5", "group": "OH(In), which leaves", "length_ang": 2.184, "bond_order": 0.35, "charge": -0.91, "hydrogen_bonds_accepted": 0}, {"atoms": "In6–O7", "group": "OH₂", "length_ang": 2.255, "bond_order": 0.3, "charge": -0.77, "hydrogen_bonds_accepted": 0, "angle_from_the_leaving_atom": 90}, {"atoms": "In6–F8", "group": "F", "length_ang": 2.101, "bond_order": 0.39, "charge": -0.69, "hydrogen_bonds_accepted": 1, "angle_from_the_leaving_atom": 176}, {"atoms": "In6–F9", "group": "F", "length_ang": 2.111, "bond_order": 0.37, "charge": -0.67, "hydrogen_bonds_accepted": 1, "angle_from_the_leaving_atom": 89}, {"atoms": "In6–F11", "group": "F", "length_ang": 2.07, "bond_order": 0.44, "charge": -0.73, "hydrogen_bonds_accepted": 0, "angle_from_the_leaving_atom": 92}, {"atoms": "In6–O14", "group": "OH₂", "length_ang": 2.273, "bond_order": 0.28, "charge": -0.77, "hydrogen_bonds_accepted": 0, "angle_from_the_leaving_atom": 85}]}, {"point": "saddle 2", "what": "Between the two ends of its descents, In6–F10 forms.", "unstable_mode_per_cm": "88i", "that_mode_mostly_changes": ["In6–F10"], "free_energy_at_25_C_kJ_per_mol": {"ωB97M-V": -54.0, "PBE0-D3(BJ)": -35.1, "r²SCAN-D4": -70.9, "LC-ωPBE-D3(BJ)": -39.1, "ωB97M-V in C-PCM": -97.5}, "energy_without_thermal_terms_by_ωB97M-V_kJ_per_mol": -148.5, "centre": "In6", "centre's_charge": 1.65, "centre's_neighbours": [{"atoms": "In6–O5", "group": "OH(In), which leaves", "length_ang": 2.113, "bond_order": 0.42, "charge": -0.9, "hydrogen_bonds_accepted": 0}, {"atoms": "In6–F8", "group": "F", "length_ang": 2.054, "bond_order": 0.45, "charge": -0.72, "hydrogen_bonds_accepted": 0, "angle_from_the_leaving_atom": 154}, {"atoms": "In6–F9", "group": "F", "length_ang": 2.078, "bond_order": 0.4, "charge": -0.69, "hydrogen_bonds_accepted": 1, "angle_from_the_leaving_atom": 100}, {"atoms": "In6–F10", "group": "F", "length_ang": 2.951, "bond_order": 0.09, "charge": -0.7, "hydrogen_bonds_accepted": 2, "angle_from_the_leaving_atom": 75}, {"atoms": "In6–F11", "group": "F", "length_ang": 2.071, "bond_order": 0.44, "charge": -0.73, "hydrogen_bonds_accepted": 0, "angle_from_the_leaving_atom": 88}, {"atoms": "In6–O14", "group": "OH₂", "length_ang": 2.213, "bond_order": 0.32, "charge": -0.79, "hydrogen_bonds_accepted": 0, "angle_from_the_leaving_atom": 90}], "other_imaginary_modes_counted_as_real_per_cm": ["38i"]}, {"point": "intermediate 2", "what": "an intermediate with the bond whole, and a new group other than water on the metal", "molecules": "In₂H₉O₆F₄⁻ + 2 H₂O", "free_energy_at_25_C_kJ_per_mol": {"ωB97M-V": -92.9, "PBE0-D3(BJ)": -74.6, "r²SCAN-D4": -107.1, "LC-ωPBE-D3(BJ)": -78.4, "ωB97M-V in C-PCM": -132.5}, "energy_without_thermal_terms_by_ωB97M-V_kJ_per_mol": -193.7, "centre": "In6", "centre's_charge": 1.63, "centre's_neighbours": [{"atoms": "In6–O5", "group": "OH(In), which leaves", "length_ang": 2.19, "bond_order": 0.34, "charge": -0.9, "hydrogen_bonds_accepted": 0}, {"atoms": "In6–F8", "group": "F", "length_ang": 2.118, "bond_order": 0.36, "charge": -0.69, "hydrogen_bonds_accepted": 1, "angle_from_the_leaving_atom": 87}, {"atoms": "In6–F9", "group": "F", "length_ang": 2.126, "bond_order": 0.34, "charge": -0.68, "hydrogen_bonds_accepted": 1, "angle_from_the_leaving_atom": 85}, {"atoms": "In6–F10", "group": "F", "length_ang": 2.079, "bond_order": 0.42, "charge": -0.74, "hydrogen_bonds_accepted": 0, "angle_from_the_leaving_atom": 177}, {"atoms": "In6–F11", "group": "F", "length_ang": 2.083, "bond_order": 0.42, "charge": -0.74, "hydrogen_bonds_accepted": 0, "angle_from_the_leaving_atom": 91}, {"atoms": "In6–O12", "group": "OH₂", "length_ang": 2.278, "bond_order": 0.27, "charge": -0.75, "hydrogen_bonds_accepted": 0, "angle_from_the_leaving_atom": 93}]}, {"point": "saddle 3", "what": "Between the two ends of its descents, H22 moves from O1 to O12 and H26 moves from O12 to O5.", "unstable_mode_per_cm": "904i", "that_mode_mostly_changes": ["O5–H26", "O12–H26"], "free_energy_at_25_C_kJ_per_mol": {"ωB97M-V": -52.5, "PBE0-D3(BJ)": -36.2, "r²SCAN-D4": -81.0, "LC-ωPBE-D3(BJ)": -40.1, "ωB97M-V in C-PCM": -93.9}, "energy_without_thermal_terms_by_ωB97M-V_kJ_per_mol": -130.7, "note": "By ωB97M-V, with the thermal terms, it lies under a neighbouring minimum, and so is no barrier from that side.", "centre": "In6", "centre's_charge": 1.63, "centre's_neighbours": [{"atoms": "In6–O5", "group": "OH(In), which leaves", "length_ang": 2.268, "bond_order": 0.27, "charge": -0.78, "hydrogen_bonds_accepted": 1}, {"atoms": "In6–O7", "group": "OH₂", "length_ang": 2.235, "bond_order": 0.29, "charge": -0.77, "hydrogen_bonds_accepted": 0, "angle_from_the_leaving_atom": 85}, {"atoms": "In6–F8", "group": "F", "length_ang": 2.082, "bond_order": 0.42, "charge": -0.74, "hydrogen_bonds_accepted": 0, "angle_from_the_leaving_atom": 177}, {"atoms": "In6–F9", "group": "F", "length_ang": 2.125, "bond_order": 0.34, "charge": -0.67, "hydrogen_bonds_accepted": 1, "angle_from_the_leaving_atom": 89}, {"atoms": "In6–F10", "group": "F", "length_ang": 2.086, "bond_order": 0.41, "charge": -0.74, "hydrogen_bonds_accepted": 0, "angle_from_the_leaving_atom": 89}, {"atoms": "In6–F11", "group": "F", "length_ang": 2.082, "bond_order": 0.42, "charge": -0.74, "hydrogen_bonds_accepted": 0, "angle_from_the_leaving_atom": 87}], "other_changing_bonds": [{"atoms": "O1–H22", "length_ang": 1.382, "bond_order": 0.29}, {"atoms": "O5–H26", "length_ang": 1.22, "bond_order": 0.41}, {"atoms": "O12–H22", "length_ang": 1.091, "bond_order": 0.56}, {"atoms": "O12–H26", "length_ang": 1.206, "bond_order": 0.42}]}, {"point": "intermediate 3", "what": "an intermediate with the bond whole, and a new group other than water on the metal", "molecules": "In₂H₉O₆F₄⁻ + 2 H₂O", "free_energy_at_25_C_kJ_per_mol": {"ωB97M-V": -50.8, "PBE0-D3(BJ)": -35.8, "r²SCAN-D4": -72.0, "LC-ωPBE-D3(BJ)": -34.3, "ωB97M-V in C-PCM": -81.2}, "energy_without_thermal_terms_by_ωB97M-V_kJ_per_mol": -152.0, "centre": "In6", "centre's_charge": 1.65, "centre's_neighbours": [{"atoms": "In6–O5", "group": "OH₂(In), which leaves", "length_ang": 2.385, "bond_order": 0.21, "charge": -0.71, "hydrogen_bonds_accepted": 0}, {"atoms": "In6–O7", "group": "OH₂", "length_ang": 2.217, "bond_order": 0.31, "charge": -0.76, "hydrogen_bonds_accepted": 0, "angle_from_the_leaving_atom": 91}, {"atoms": "In6–F8", "group": "F", "length_ang": 2.099, "bond_order": 0.37, "charge": -0.67, "hydrogen_bonds_accepted": 1, "angle_from_the_leaving_atom": 83}, {"atoms": "In6–F9", "group": "F", "length_ang": 2.064, "bond_order": 0.44, "charge": -0.73, "hydrogen_bonds_accepted": 0, "angle_from_the_leaving_atom": 177}, {"atoms": "In6–F10", "group": "F", "length_ang": 2.089, "bond_order": 0.4, "charge": -0.69, "hydrogen_bonds_accepted": 1, "angle_from_the_leaving_atom": 85}, {"atoms": "In6–F11", "group": "F", "length_ang": 2.098, "bond_order": 0.39, "charge": -0.69, "hydrogen_bonds_accepted": 1, "angle_from_the_leaving_atom": 84}]}, {"point": "saddle 4", "what": "Between the two ends of its descents, In6–O5 breaks.", "unstable_mode_per_cm": "91i", "that_mode_mostly_changes": ["O5–In6"], "free_energy_at_25_C_kJ_per_mol": {"ωB97M-V": -48.1, "PBE0-D3(BJ)": -25.1, "r²SCAN-D4": -62.6, "LC-ωPBE-D3(BJ)": -30.5, "ωB97M-V in C-PCM": -85.1}, "energy_without_thermal_terms_by_ωB97M-V_kJ_per_mol": -137.3, "centre": "In6", "centre's_charge": 1.65, "centre's_neighbours": [{"atoms": "In6–O5", "group": "OH₂(In), which leaves", "length_ang": 2.847, "bond_order": 0.07, "charge": -0.73, "hydrogen_bonds_accepted": 0}, {"atoms": "In6–O7", "group": "OH", "length_ang": 2.091, "bond_order": 0.48, "charge": -0.92, "hydrogen_bonds_accepted": 1, "angle_from_the_leaving_atom": 82}, {"atoms": "In6–F8", "group": "F", "length_ang": 2.054, "bond_order": 0.45, "charge": -0.72, "hydrogen_bonds_accepted": 0, "angle_from_the_leaving_atom": 165}, {"atoms": "In6–F9", "group": "F", "length_ang": 2.121, "bond_order": 0.35, "charge": -0.67, "hydrogen_bonds_accepted": 1, "angle_from_the_leaving_atom": 87}, {"atoms": "In6–F10", "group": "F", "length_ang": 2.116, "bond_order": 0.37, "charge": -0.69, "hydrogen_bonds_accepted": 1, "angle_from_the_leaving_atom": 85}, {"atoms": "In6–F11", "group": "F", "length_ang": 2.087, "bond_order": 0.39, "charge": -0.7, "hydrogen_bonds_accepted": 1, "angle_from_the_leaving_atom": 62}], "other_imaginary_modes_counted_as_real_per_cm": ["26i"]}, {"point": "the products' complex", "molecules": "InH₇O₅F⁻ + InH₆O₃F₃", "free_energy_at_25_C_kJ_per_mol": {"ωB97M-V": -66.7, "PBE0-D3(BJ)": -41.9, "r²SCAN-D4": -82.8, "LC-ωPBE-D3(BJ)": -50.7, "ωB97M-V in C-PCM": -108.5}, "energy_without_thermal_terms_by_ωB97M-V_kJ_per_mol": -150.2, "centre": "In6", "centre's_charge": 1.64, "centre's_neighbours": [{"atoms": "In6–O5", "group": "OH(In), which leaves", "length_ang": 4.052, "bond_order": 0, "charge": -0.92, "hydrogen_bonds_accepted": 1}, {"atoms": "In6–O7", "group": "OH₂", "length_ang": 2.221, "bond_order": 0.31, "charge": -0.77, "hydrogen_bonds_accepted": 0}, {"atoms": "In6–F8", "group": "F", "length_ang": 2.08, "bond_order": 0.42, "charge": -0.74, "hydrogen_bonds_accepted": 0}, {"atoms": "In6–F9", "group": "F", "length_ang": 2.08, "bond_order": 0.42, "charge": -0.74, "hydrogen_bonds_accepted": 0}, {"atoms": "In6–F11", "group": "F", "length_ang": 2.08, "bond_order": 0.42, "charge": -0.74, "hydrogen_bonds_accepted": 0}, {"atoms": "In6–O12", "group": "OH₂", "length_ang": 2.223, "bond_order": 0.31, "charge": -0.77, "hydrogen_bonds_accepted": 0}, {"atoms": "In6–O14", "group": "OH₂", "length_ang": 2.265, "bond_order": 0.28, "charge": -0.75, "hydrogen_bonds_accepted": 0}], "imaginary_modes_counted_as_real_per_cm": ["90i"]}], "barrier": {"at_25_C_kJ_per_mol": {"ωB97M-V": 44.9, "PBE0-D3(BJ)": 49.6, "r²SCAN-D4": 44.5, "LC-ωPBE-D3(BJ)": 47.9, "ωB97M-V in C-PCM": 51.4}, "range_over_the_methods_kJ_per_mol": 6.9, "that_range_as_percent_of_ωB97M-V's_barrier": 15, "by_ωB97M-V_it_runs": "from intermediate 2 to saddle 4", "its_parts_by_ωB97M-V_kJ_per_mol": {"energy_in_a_vacuum": 25.1, "the_continuum": 31.3, "zero_point_energy": -8.5, "thermal_enthalpy": 1.7, "minus_T_times_entropy": -4.6}, "the_same_rise_by_the_structures'_B3LYP-D4_kJ_per_mol": 53.1}, "rates": [{"celsius": 25, "barrier_by_ωB97M-V_kJ_per_mol": 44.9, "log10_of_the_rate_per_second_with_1_mol_per_L_of_etchant": {"ωB97M-V": 4.9, "PBE0-D3(BJ)": 4.1, "r²SCAN-D4": 5.0, "LC-ωPBE-D3(BJ)": 4.4, "ωB97M-V in C-PCM": 3.8}}, {"celsius": 80, "barrier_by_ωB97M-V_kJ_per_mol": 44.4, "log10_of_the_rate_per_second_with_1_mol_per_L_of_etchant": {"ωB97M-V": 6.3, "PBE0-D3(BJ)": 5.6, "r²SCAN-D4": 6.4, "LC-ωPBE-D3(BJ)": 5.9, "ωB97M-V in C-PCM": 5.2}}], "another_path": {"mechanism": "binding first: the metal takes a new group, beside its waters or in place of one, and the bond breaks afterwards", "points": ["the reactants' complex", "saddle 1", "intermediate 1", "saddle 2", "intermediate 2", {"point": "saddle 5", "what": "Between the two ends of its descents, In6–O5 breaks.", "unstable_mode_per_cm": "103i", "that_mode_mostly_changes": ["O5–In6"], "free_energy_at_25_C_kJ_per_mol": {"ωB97M-V": -42.5, "PBE0-D3(BJ)": -29.7, "r²SCAN-D4": -61.7, "LC-ωPBE-D3(BJ)": -27.7, "ωB97M-V in C-PCM": -78.3}, "energy_without_thermal_terms_by_ωB97M-V_kJ_per_mol": -148.6, "centre": "In6", "centre's_charge": 1.67, "centre's_neighbours": [{"atoms": "In6–O5", "group": "OH(In), which leaves", "length_ang": 3.129, "bond_order": 0.06, "charge": -0.93, "hydrogen_bonds_accepted": 1}, {"atoms": "In6–O7", "group": "OH₂", "length_ang": 2.164, "bond_order": 0.36, "charge": -0.76, "hydrogen_bonds_accepted": 0, "angle_from_the_leaving_atom": 79}, {"atoms": "In6–F8", "group": "F", "length_ang": 2.048, "bond_order": 0.46, "charge": -0.72, "hydrogen_bonds_accepted": 0, "angle_from_the_leaving_atom": 173}, {"atoms": "In6–F9", "group": "F", "length_ang": 2.104, "bond_order": 0.37, "charge": -0.67, "hydrogen_bonds_accepted": 1, "angle_from_the_leaving_atom": 88}, {"atoms": "In6–F10", "group": "F", "length_ang": 2.086, "bond_order": 0.4, "charge": -0.69, "hydrogen_bonds_accepted": 1, "angle_from_the_leaving_atom": 88}, {"atoms": "In6–F11", "group": "F", "length_ang": 2.06, "bond_order": 0.43, "charge": -0.7, "hydrogen_bonds_accepted": 1, "angle_from_the_leaving_atom": 62}]}, "the products' complex"], "barrier_at_25_C_kJ_per_mol": {"ωB97M-V": 50.5, "PBE0-D3(BJ)": 44.9, "r²SCAN-D4": 45.4, "LC-ωPBE-D3(BJ)": 50.7, "ωB97M-V in C-PCM": 54.2}}, "net_reaction": {"about": "That bond's reaction with the neutral reagent, between separate molecules in the continuum with no explicit water, each at 1 mol/L but for water, which is pure. The form of [OH][In]([OH])(<-[OH2])[O][In](<-[OH2])([F])[F] that is used has OH(In) and OH(In)(In) in place of the named form's O(In)(In) and OH₂(In), since none was found that is clearly lower by ωB97M-V. Against eight measured equilibria, ωB97M-V's net reactions are 28 kJ/mol (109%) too favourable for the four in which HF replaces a borate's OH, and 6 (47%) off on average for the rest. Against the NBS tables (Wagman et al., J. Phys. Chem. Ref. Data 11, Suppl. 2, 1982), ωB97M-V in SMD hydrates a lone HF 14 kJ/mol (43%) too weakly, and a water 4 kJ/mol (16%) too strongly, which by itself makes the side with HF too high.", "smiles": "F + [OH][In]([OH])(<-[OH2])[O][In](<-[OH2])([F])[F] >> [OH2]->[In]([F])([F])[F] + [OH][In]([OH])([OH])<-[OH2]", "free_energy_at_25_C_kJ_per_mol": {"ωB97M-V": 7.0, "PBE0-D3(BJ)": 13.2, "r²SCAN-D4": 9.7, "LC-ωPBE-D3(BJ)": 8.3, "CCSD(T)": 10.3, "ωB97M-V in C-PCM": 17.5}, "energy_without_thermal_terms_by_ωB97M-V_kJ_per_mol": 27.7}, "other_saddles_or_held_points": {"about": "These are the structures' own B3LYP-D4 energies, with no thermal terms, above the reactants' complex. None is on the paths above.", "list": [{"between": ["the products' complex", "intermediate 1"], "is_a_saddle": true, "energy_kJ_per_mol": 31.2, "changing_bonds_ang": ["O–In 2.94"]}]}, "starts_in_the_search": 11150, "series": ["MF₂(H₂O)–OM(OH)₂(H₂O), in which what changes is the element M", "InF₂(H₂O)–OIn(OH)₂(H₂O) with each etchant"], "structures_ang": {"the separate cluster": ["O 1.455 0.121 -2.540", "In 1.327 -0.448 -0.591", "O -0.457 -1.695 -0.460", "O 2.696 -1.339 0.618", "O 0.525 1.261 0.388", "In -1.472 1.503 1.004", "O -2.340 -0.294 0.511", "F -2.217 3.145 0.092", "F -1.458 1.892 2.985", "H 1.943 -0.552 -3.041", "H -0.334 -2.479 0.102", "H 1.163 1.693 0.980", "H 3.524 -1.465 0.128", "H -1.268 -1.174 -0.079", "H -3.086 -0.170 -0.097"], "the reactants' complex": ["O -0.322 0.547 -2.063", "In 1.454 0.398 -0.990", "O 3.444 0.467 -1.476", "O 1.534 -1.806 -1.439", "O 0.792 0.091 1.003", "In -1.239 -0.399 1.584", "O -0.564 -2.557 1.826", "F -0.748 0.025 3.554", "F -3.166 -0.952 2.104", "F -0.363 -3.231 -0.603", "F -1.086 2.931 -0.809", "O 1.394 2.659 -0.532", "O -1.927 1.680 1.168", "O -1.723 -0.990 -0.515", "H -0.697 1.422 -1.831", "H 3.774 1.369 -1.343", "H 2.367 -2.219 -1.166", "H 0.784 -2.401 -1.093", "H -0.419 -2.937 0.899", "H 0.293 -2.612 2.279", "H 1.171 0.749 1.607", "H 0.411 2.899 -0.634", "H 1.877 3.191 -1.185", "H -1.588 2.181 0.336", "H -2.894 1.763 1.164", "H -1.235 -0.381 -1.172", "H -1.326 -1.889 -0.672"], "saddle 1": ["O 3.365 0.779 -1.670", "In 1.394 0.601 -1.148", "O -0.362 0.791 -2.244", "O 1.161 2.780 -0.478", "O 0.784 -0.016 0.801", "In -1.153 -0.858 1.207", "O -2.242 1.148 0.929", "F -2.827 -2.004 1.552", "F -1.154 -0.023 3.136", "F -1.323 2.876 -0.676", "F -0.147 -2.777 -0.121", "O 1.462 -1.600 -1.655", "O -0.011 -2.578 2.377", "O -1.811 -0.926 -0.964", "H 3.637 1.705 -1.577", "H -0.802 1.600 -1.904", "H 0.148 2.920 -0.481", "H 1.463 2.933 0.431", "H -2.184 1.554 1.809", "H -1.864 1.832 0.279", "H 0.953 0.678 1.457", "H 0.851 -2.126 -1.033", "H 2.349 -1.981 -1.562", "H 0.222 -2.994 1.510", "H 0.822 -2.256 2.756", "H -1.276 -0.257 -1.525", "H -1.454 -1.801 -1.205"], "intermediate 1": ["O 3.981 0.042 -1.738", "In 1.977 0.133 -1.349", "O 0.435 0.839 -2.553", "O 1.883 2.123 -0.264", "O 1.196 -0.776 0.409", "In -0.938 -1.219 0.548", "O -1.399 0.602 -0.700", "F -3.016 -1.487 0.713", "F -0.763 -2.363 -1.218", "F -0.336 2.369 0.905", "F -0.590 -2.809 1.828", "O 1.565 -1.939 -2.271", "O -3.591 0.009 2.822", "O -0.923 0.266 2.269", "H 4.404 0.862 -1.441", "H 0.321 0.256 -3.319", "H 1.002 2.239 0.238", "H 2.588 2.233 0.394", "H -1.103 1.379 -0.148", "H -0.791 0.653 -1.506", "H 1.471 -0.283 1.198", "H 0.667 -2.202 -1.910", "H 2.186 -2.620 -1.966", "H -4.147 0.760 2.562", "H -3.545 -0.568 2.019", "H -0.684 1.154 1.867", "H -1.849 0.346 2.610"], "saddle 2": ["O -0.779 1.405 -0.021", "In -0.997 -0.620 0.537", "O -1.444 -2.435 1.438", "O -3.238 -0.049 0.909", "O 1.061 -1.045 0.029", "In 2.505 -0.054 -1.153", "O -1.525 -1.293 -1.552", "F 3.502 0.351 -2.903", "F 3.225 1.329 0.221", "F 0.408 -0.888 -3.055", "F 3.802 -1.626 -0.782", "O 1.137 2.148 1.741", "O -0.330 0.083 2.640", "O 0.940 1.301 -1.935", "H 0.424 2.076 1.057", "H -1.671 -3.080 0.752", "H -3.367 0.859 1.231", "H -3.651 -0.623 1.576", "H -2.286 -0.824 -1.928", "H -0.737 -1.140 -2.202", "H 1.435 -1.804 0.501", "H -1.625 1.836 -0.211", "H 1.949 1.867 1.258", "H 0.336 0.811 2.486", "H 0.132 -0.611 3.137", "H 0.567 0.604 -2.552", "H 0.227 1.423 -1.218"], "intermediate 2": ["O 1.166 1.266 0.509", "In -0.855 1.351 -0.045", "O -2.066 3.001 -0.041", "O -0.207 1.831 -2.172", "O -1.451 -0.568 -0.700", "In -0.434 -2.413 -0.103", "O -1.357 0.603 2.033", "F 0.338 -2.501 -2.073", "F -1.109 -1.951 1.859", "F 0.606 -4.096 0.537", "F -2.125 -3.533 -0.578", "O 1.493 -1.309 0.403", "O 1.130 -0.239 -3.107", "O 0.956 1.543 3.168", "H 1.846 -1.588 1.262", "H -2.562 3.033 0.791", "H 0.292 1.044 -2.557", "H -0.945 2.009 -2.777", "H -0.625 0.906 2.628", "H -1.291 -0.399 2.021", "H -1.575 -0.569 -1.662", "H 1.734 1.769 -0.094", "H 1.428 -0.296 0.443", "H 2.066 -0.150 -2.871", "H 0.839 -1.103 -2.702", "H 1.220 1.492 2.211", "H 1.488 0.868 3.617"], "saddle 3": ["O 0.433 -2.278 -1.220", "In -0.231 -0.213 -1.329", "O -1.839 -0.615 -0.027", "O 1.146 0.515 -2.711", "O 1.124 0.292 0.496", "In 0.473 1.382 2.375", "O -1.264 -0.023 2.358", "F -0.235 2.342 4.082", "F -0.761 2.624 1.170", "F 1.544 -0.009 3.501", "F 2.106 2.639 2.079", "O 1.751 -2.013 0.832", "O -1.017 1.927 -1.242", "O -1.711 -0.646 -3.090", "H -1.058 -0.843 2.835", "H -2.061 -1.556 -0.077", "H 1.005 -2.497 -1.972", "H 1.713 -0.213 -3.004", "H -1.511 -0.305 1.384", "H 1.291 -2.394 1.597", "H 1.903 0.763 0.153", "H 1.193 -2.283 -0.066", "H -2.622 -0.365 -2.902", "H -0.923 2.265 -0.295", "H -0.483 2.521 -1.793", "H 1.499 -0.835 0.776", "H -1.463 -0.185 -3.909"], "intermediate 3": ["O 2.489 0.807 -1.055", "In 1.322 1.199 0.659", "O 0.276 2.774 -0.233", "O 2.606 1.130 2.265", "O 0.170 -0.696 0.138", "In -1.947 -0.446 -0.933", "O -1.332 1.522 -1.748", "F -2.428 0.583 0.833", "F -3.816 -0.280 -1.794", "F -1.007 -1.299 -2.592", "F -2.385 -2.288 -0.031", "O 1.579 -1.579 -1.859", "O -0.365 1.222 2.234", "O -0.688 -2.343 1.976", "H -0.688 2.069 -1.146", "H -0.247 3.253 0.428", "H 3.424 0.752 -0.805", "H 3.509 0.990 1.939", "H -0.895 1.437 -2.611", "H 0.753 -1.444 -2.375", "H -0.002 -1.304 0.927", "H 1.995 -0.677 -1.745", "H -1.415 -2.507 1.323", "H -1.212 0.971 1.761", "H -0.231 0.547 2.919", "H 0.742 -1.210 -0.522", "H -0.207 -3.182 2.048"], "saddle 4": ["O 0.296 2.618 1.395", "In -0.960 1.022 0.914", "O -0.631 1.349 -1.273", "O -1.724 0.517 2.789", "O 0.698 -0.479 0.828", "In 0.933 -2.161 -1.456", "O 0.884 -0.321 -2.447", "F 1.102 -3.761 -2.733", "F -1.186 -2.148 -1.541", "F 3.018 -1.997 -1.133", "F 0.751 -3.062 0.418", "O -2.815 2.371 0.457", "O -2.305 -0.629 0.155", "O 3.285 -0.020 0.563", "H 1.780 0.044 -2.508", "H -1.460 1.354 -1.779", "H -2.567 3.296 0.288", "H -1.362 1.123 3.452", "H -0.008 0.669 -1.746", "H 3.326 -0.782 -0.073", "H 0.622 -1.422 1.094", "H 0.715 2.952 0.587", "H 1.666 -0.225 0.855", "H -1.870 -1.246 -0.515", "H -2.611 -1.193 0.883", "H -3.423 2.406 1.215", "H 3.843 -0.275 1.313"], "the products' complex": ["O -3.534 -0.302 -0.382", "In -1.479 -0.380 -0.719", "O 0.480 -0.603 -1.482", "O -1.961 0.542 -2.865", "O -0.968 -1.355 1.108", "In 2.439 0.719 1.819", "O 0.456 0.081 2.587", "F 2.417 2.285 3.188", "F 3.379 -0.625 3.098", "F -1.077 1.615 -0.043", "F 4.218 1.316 0.919", "O 2.186 -0.917 0.336", "O -1.846 -2.428 -1.859", "O 1.381 2.065 0.337", "H -3.996 -0.070 -1.201", "H 0.727 0.172 -2.008", "H -2.457 1.376 -2.812", "H -1.152 0.760 -3.358", "H -0.090 0.841 2.844", "H -0.150 -0.518 1.963", "H 1.472 3.002 0.570", "H 1.486 -0.763 -0.431", "H -2.528 -2.975 -1.435", "H -1.050 -2.984 -1.880", "H -1.768 -1.603 1.595", "H 0.392 1.899 0.206", "H 3.023 -1.148 -0.096"], "saddle 5": ["O 0.295 2.311 1.327", "In -1.353 0.736 1.066", "O -1.539 1.547 -0.858", "O -2.515 1.372 2.637", "O 0.093 -0.733 1.287", "In 0.203 -1.860 -1.630", "O 0.349 0.269 -1.989", "F 0.238 -2.819 -3.440", "F -1.889 -1.649 -1.729", "F 2.275 -1.979 -1.427", "F -0.080 -3.186 -0.079", "O 2.715 -0.682 0.867", "O -2.947 -0.798 0.442", "O 2.173 1.564 -0.434", "H 1.122 0.700 -1.540", "H -2.404 1.320 -1.231", "H 1.039 2.128 0.687", "H -2.068 2.098 3.098", "H -0.465 0.788 -1.612", "H 2.727 -1.236 0.053", "H -0.243 -1.638 1.164", "H 0.697 2.295 2.210", "H 2.549 0.781 0.065", "H -2.598 -1.205 -0.407", "H -3.042 -1.528 1.074", "H 1.745 -0.705 1.115", "H 2.922 2.110 -0.716"]}, "run_times": ["search by a learned potential (OrbMol-v2) plus a model of solvation (27 atoms): 605 s on 32 vCPUs (AMD EPYC).", "convergence of saddles, with the descents to their ends, by B3LYP-D4 in C-PCM water, in PySCF, 10 runs (27 atoms): 515 to 1,200 s each on 16 vCPUs (AMD EPYC, Intel Xeon).", "relaxation of the lowest candidates by B3LYP-D4 in C-PCM water, in PySCF, 10 runs (27 atoms): 90 to 551 s each on 16 vCPUs (AMD EPYC, Intel Xeon).", "search by a learned potential (OrbMol-v2) plus a model of solvation, 7 runs (12 to 27 atoms): 68 to 2,025 s each on 16 vCPUs (AMD EPYC, Intel Xeon).", "vibrations by B3LYP-D4 in C-PCM water, in PySCF, 12 runs (27 atoms): 634 to 1,193 s each on 32 vCPUs (AMD EPYC, Intel Xeon).", "def2-TZVPD single points in PySCF, in four functionals in SMD water, and in ωB97M-V also in C-PCM and a vacuum, 19 runs (27 atoms): 640 to 1,308 s each on 8 vCPUs (AMD EPYC, Intel Xeon).", "relaxation of the lowest candidates by B3LYP-D4 in C-PCM water, in PySCF, 3 runs (15 atoms): 121 to 357 s each on 8 vCPUs (AMD EPYC, Intel Xeon).", "vibrations by B3LYP-D4 in C-PCM water, in PySCF, 2 runs (15 atoms): 241 to 536 s each on 16 vCPUs (AMD EPYC).", "def2-TZVPD single points in PySCF, in four functionals in SMD water, and in ωB97M-V also in C-PCM and a vacuum, 7 runs (2 to 15 atoms): 11 to 507 s each on 4 vCPUs (AMD EPYC, Intel Xeon).", "relaxation of the lowest candidates by B3LYP-D4 in C-PCM water, in PySCF, 7 runs (2 to 12 atoms): 12 to 154 s each on 4 vCPUs (AMD EPYC, Intel Xeon).", "vibrations by B3LYP-D4 in C-PCM water, in PySCF, 6 runs (2 to 12 atoms): 7 to 196 s each on 4 vCPUs (AMD EPYC, Intel Xeon).", "search by a learned potential (OrbMol-v2) plus a model of solvation, 3 runs (2 to 10 atoms): 11 to 211 s each on 4 vCPUs (AMD EPYC)."]}